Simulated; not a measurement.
{"formula": "Sr6In2Ga", "space_group": "Fmmm", "property": "electric field gradients and quadrupole couplings", "method": {"name": "r²SCAN", "program": "dft", "known_error": "In our tests on 74 crystals, 83 quadrupole couplings of various elements lay typically 10% from the measured ones, and within 25% four times in five, though small ones can be far off."}, "notes": ["The gradients are for atoms at rest. Vzz is the tensor's principal value of largest size. A coupling is the size of eQVzz/h, for the isotope's tabulated quadrupole moment Q (Stone, IAEA, INDC(NDS)-0833, 2021). A site's number counts its element's sites in the structure's order.", "Spin–orbit coupling is left out, which can move the gradients at and beside In. In our tests it moved some heavy elements' by next to nothing, and Bi's in Bi₂Se₃ by over half."], "caution": "Some of these results are doubtful; see the notes after them.", "structure": {"cell": {"a": 5.72, "b": 14.574, "c": 17.175}, "sites": [["Sr", "8h", 0, 0.372, 0], ["Sr", "16m", 0, 0.1336, 0.1621], ["In", "8i", 0, 0, 0.3291], ["Ga", "4a", 0, 0, 0]], "relaxed_in": "r²SCAN", "starting_structure": "a calculated one from the Alexandria database"}, "values": {"sites": {"Sr1": {"Vzz_1e21_V_per_m2": 0.57, "asymmetry": 0.13, "isotope": "87Sr", "quadrupole_coupling_size_MHz": 4.19, "highest_NQR_line_MHz": 0.697}, "Sr2": {"Vzz_1e21_V_per_m2": 0.36, "asymmetry": 0.41, "isotope": "87Sr", "quadrupole_coupling_size_MHz": 2.69, "highest_NQR_line_MHz": 0.442}, "In": {"Vzz_1e21_V_per_m2": -3.88, "asymmetry": 0.22, "isotope": "115In", "quadrupole_coupling_size_MHz": 72.4, "highest_NQR_line_MHz": 12.0}, "Ga": {"Vzz_1e21_V_per_m2": -1.48, "asymmetry": 0.65, "Vzz_axis": "along b", "isotope": "69Ga", "quadrupole_coupling_size_MHz": 6.11, "highest_NQR_line_MHz": 3.26}}}, "ground_state": {"method": "r²SCAN", "program": "dft", "energy_above_hull_meV_per_atom": 62, "magnetic_order": "none"}, "notes_on_the_results": {"notes": ["By Löwdin's projections, Ga's p orbital along the axis of Vzz holds 0.87 electrons, and the two across it 0.71 each on average. These counts move charge from anions to cations, so they compare only between sites with like neighbours, and to about 0.03 electron. In our tests an imbalance of under 0.2 electron followed the gradient poorly.", "At Sr1, Sr2 and In, a coarser mesh of k-points may change the gradient by up to a quarter, or by 0.04 × 10²¹ V/m² where it is small."]}, "run_times": {"this_property": ["r²SCAN single point with electric field gradients, 2 runs (9 atoms): 14 s (648 k-points) and 27 s (1,280 k-points) on 16 vCPUs (AMD EPYC).", "r²SCAN single point (9 atoms, 324 k-points): 60 s on 4 vCPUs (AMD EPYC).", "Together these used 15 vCPU-minutes."]}}